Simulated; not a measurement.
{"formula": "Hf3Fe8Si", "space_group": "R3m", "property": "magnetic ground state among collinear orders", "method": {"name": "r²SCAN", "program": "dft", "known_error": "On metals of V to Ni other than oxides and halides in our tests, it told rightly whether a magnet has a net moment or is an antiferromagnet in 82 of 96, made strong magnets' net moments 14% too large on average, and gave moments to 13 of 22 that have no magnetic order. Its competing phases and elements may have used any of our builds. Put on one zero, their energies agreed within 0.13 meV per atom in nine of ten, but about one magnetic run in fifty ended in another state."}, "notes": ["The moments are spins alone, and a site's is that within a sphere whose radius is about 0.4 of its atom's shortest bond.", "A label such as Hf1 counts that element's sites, in the structure's order.", "The values with spin–orbit coupling rest on a further run, with no atom moved and the spins started along c. All the others leave it out.", "Moments that are too large can reverse the polarisation's sign, as they do in iron.", "r²SCAN puts the magnetic metals Cr, Fe and Co too low in energy beside many of their compounds, so one that has been made can seem unstable, most of all where that element is among its competing phases.", "In our tests r²SCAN made most magnetic metals' net moments too large, a few by over half. A weak moment can be several times too large, and even a large one may not be real."], "caution": "Some of these results are doubtful; see the notes after them.", "structure": {"cell": {"a": 4.907, "c": 23.906}, "sites": [["Hf", "3a", 0, 0, 0], ["Hf", "3a", 0, 0, 0.1277], ["Hf", "3a", 0, 0, 0.5076], ["Fe", "3a", 0, 0, 0.3147], ["Fe", "3a", 0, 0, 0.8153], ["Fe", "9b", 0.1671, 0.8329, 0.3976], ["Fe", "9b", 0.1673, 0.8327, 0.8994], ["Si", "3a", 0, 0, 0.6317]], "relaxed_in": "r²SCAN", "starting_structure": "a guess, made by putting other elements into a known structure and scaling its cell"}, "values": {"magnetic_order": "ferrimagnetic", "kind_of_order_is_decided_in_this_method": true, "net_moment_μB_per_formula_unit": 15.78, "magnetisation_T": 1.11, "site_moments_μB": {"Hf1": -0.52, "Hf2": -0.55, "Hf3": -0.5, "Fe1": 2.43, "Fe2": 2.44, "Fe3": 2.43, "Fe4": 2.44}, "spin_polarisation_at_fermi_level_percent": -1, "with_spin_orbit": {"sizes_of_spin_moments_μB": {"Hf": 0.52, "Fe": 2.44}, "net_spin_moment_μB_per_formula_unit": 15.85}, "without_it_on_the_same_k_points": {"sizes_of_spin_moments_μB": {"Hf": 0.52, "Fe": 2.44}, "net_spin_moment_μB_per_formula_unit": 15.83}, "list_of_orders": [{"order": "parallel spins on Fe1, Fe2, Fe3 and Fe4 with Hf1 and Hf2 opposed", "energy_meV_per_magnetic_atom": 0}, {"order": "spins opposed in all of the Fe1–Fe4 pairs at 2.42 Å, none of the Fe1–Fe3 pairs at 2.44 Å, none of the Fe2–Fe4 pairs at 2.46 Å and none of the Fe2–Fe3 pairs at 2.46 Å", "energy_meV_per_magnetic_atom": 42}, {"order": "spins opposed in none of the Fe1–Fe4 pairs at 2.42 Å, all of the Fe1–Fe3 pairs at 2.44 Å, none of the Fe2–Fe4 pairs at 2.46 Å and none of the Fe2–Fe3 pairs at 2.46 Å", "energy_meV_per_magnetic_atom": 71}]}, "ground_state": {"method": "r²SCAN", "program": "dft", "energy_above_hull_meV_per_atom": 118}, "notes_on_the_results": {"notes": ["By their coarse meshes of k-points, the list's energies can be several meV off.", "The polarisation is averaged over about 0.1 eV, and is negative since it favours the minority spin.", "This is the lowest state found from 21 collinear starts. The list's distances and energies, per Fe, are from rougher runs with fewer k-points, on the structure relaxed from parallel spins. With the two compared states relaxed and with the full k-points, the best other state of short period whose large spins aren't parallel (spins opposed in all of the Fe1–Fe4 pairs at 2.42 Å, none of Fe1–Fe3 at 2.44 Å, all of Fe2–Fe4 at 2.46 Å and none of Fe2–Fe3 at 2.46 Å) lies 106 meV per Fe higher. An order that turns over less often, as with two layers up and two down, or unevenly, as with one spin in four, lies closer to parallel spins, at +38 meV per Fe with the full k-points, but isn't counted as the best other state. At least one more order whose period is longer than the shortest in its direction lies closer too, and isn't counted either. The list leaves out further states, from +90 up."]}}